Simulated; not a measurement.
{"formula": "Tl2CaTa2O7", "space_group": "C2/m", "property": "orbital make-up of the electronic states", "method": {"name": "r²SCAN+rVV10, with Löwdin's projections of the states", "program": "our DFT code", "known_error": "In our tests on 61 crystals, our DFT code and VASP agreed within 0.05 eV on a centre and 1 point on a share nine times in ten, but another choice of orbitals often changes a share by 10 to 60% of itself, and typically moves a centre by 0.1 eV, or by 0.3 for an early metal's d and 0.7 for a metal's p."}, "notes": ["Our DFT code projects the states on free atoms' orbitals, made orthogonal by Löwdin's method, and our own script averages over energy, so counts and shares are approximate.", "A shell's centre is the mean energy of the middle 80% of its filled states, over all its element's atoms, and its marks are the means around their 10% and 90% points. Its count includes its share of the bonds, so a formally empty shell has one too.", "What a shell has below the lowest energy that is counted, as in the 2s bands of N, O and F, is left out, so its count can be short.", "Energies are from the valence-band top, and states are counted down to −12 eV, or −17 for Tl 6s. A shell may have gaps between its marks, so its centre is a mean and needn't be a level. Weight in a distant band can pull a mark far out, and the centre too.", "The shares of the highest filled and the lowest empty state are means over any states that are degenerate with them. Those within 0.3 eV can differ, since a flatter band nearby can outweigh that state.", "The rest of the states lies in shells that aren't named, such as most elements' outer s, or in no orbital, as between the atoms. Most metals' empty p shells aren't projected on, so their neighbours' counts and shares take in part of that weight.", "The empty d shell of Ca is projected on for the shares, and not for the counts.", "The d shell of Ca is wide enough to take in part of the neighbours' states, so its weight in the filled states can be too high.", "These states are calculated without spin–orbit coupling, which would split Ta 5d and Tl 6p.", "The remaining notes are on the crystal's structure and ground state.", "The gap in r²SCAN+rVV10 is typically 20 to 30% too narrow, by our tests."], "caution": "The crystal's structure or ground state is in some doubt; see the notes after the results.", "structure": {"cell": {"a": 5.579, "b": 5.558, "c": 11.537, "beta": 100.86}, "sites": [["Tl", "4i", 0.1902, 0, 0.3963], ["Ca", "2a", 0, 0, 0], ["Ta", "4i", 0.4244, 0, 0.8192], ["O", "2b", 0, 0.5, 0], ["O", "4i", 0.3732, 0, 0.6538], ["O", "8j", 0.188, 0.2512, 0.8397]], "relaxed_in": "r²SCAN+rVV10", "starting_structure": "a calculated one from the Alexandria database"}, "values": {"filled_shells": {"Tl 6s": {"electrons_per_atom": 1.8, "centre_eV": -3.43, "lower_mark_eV": -5.9, "upper_mark_eV": -0.6}, "Tl 6p": {"electrons_per_atom": 0.6, "centre_eV": -3.55, "lower_mark_eV": -5.9, "upper_mark_eV": -1.3}, "Ta 5d": {"electrons_per_atom": 2.4, "centre_eV": -4.53, "lower_mark_eV": -6.0, "upper_mark_eV": -2.4}, "O 2p": {"electrons_per_atom": 5.0, "centre_eV": -2.92, "lower_mark_eV": -5.5, "upper_mark_eV": -1.0}}, "shares_within_0.3_eV_of_the_valence_band_top_percent": {"O 2p": 64, "Tl 6s": 30, "Ta 5d": 2, "Tl 6p": 1, "the rest": 2}, "shares_within_0.3_eV_of_the_conduction_band_bottom_percent": {"Ta 5d": 93, "O 2p": 3, "Ca 3d": 3, "the rest": 1}, "shares_of_the_highest_filled_state_percent": {"O 2p": 65, "Tl 6s": 28, "Ta 5d": 2, "Tl 6p": 2, "the rest": 2}, "shares_of_the_lowest_empty_state_percent": {"Ta 5d": 95, "Ca 3d": 4, "O 2p": 1}}, "ground_state": {"method": "r²SCAN+rVV10", "program": "our DFT code", "energy_above_hull_meV_per_atom": 20, "magnetic_order": "none"}, "notes_on_the_results": {"notes": ["The remaining notes are on the crystal's structure and ground state.", "The crystal's strongest bonds, judged by their lengths, formed layers before its relaxation, and now form a three-dimensional network."]}, "run_times": {"this_property": ["Our DFT code, r²SCAN+rVV10 single point with density of states, 2 runs (12 atoms, 147 k-points, 980-point k-mesh for the density of states): 13 to 26 s each on 16 vCPUs.", "Of these, the runs added for the analysis of the shells (methods run: r²SCAN+rVV10) used 3.5 vCPU-minutes.", "Of these, the runs added for the analysis of the band edges (methods run: r²SCAN+rVV10) used 6.9 vCPU-minutes.", "A calculation may also rest on runs that weren't added for it."]}}